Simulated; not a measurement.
{"formula": "MnRhAs", "space_group": "P-62m", "property": "a calculation that gave no result", "of": {"calculation": "a search for hops in a learned potential", "settings": {"ion": "As", "by": "vacancy"}}, "method": {"name": "a search for hops in a learned potential, for the crystal as relaxed in r²SCAN", "program": "UPET 0.3.1, and the DFT code"}, "notes": ["The remaining notes are on the crystal's structure and ground state.", "r²SCAN can give a metal moments that are too large, or that the real one lacks, and can choose the wrong order.", "r²SCAN's large moments on Mn made several metals' volumes over 5% too large in our tests."], "structure": {"cell": {"a": 6.473, "c": 3.723}, "sites": [["Mn", "3f", 0.4104, 0, 0], ["Rh", "3g", 0.7466, 0, 0.5], ["As", "1a", 0, 0, 0], ["As", "2d", "1/3", "2/3", 0.5]], "relaxed_in": "r²SCAN", "starting_structure": "a measured one from the Crystallography Open Database"}, "ground_state": {"method": "r²SCAN", "program": "dft", "energy_above_hull_meV_per_atom": 0, "magnetic_order": "antiferromagnetic"}, "notes_on_the_results": {"notes": ["No barrier is given for As by vacancies, since the lowest path that was found between As's own sites needs a hop of 3.72 Å, while Rh's lie 2.46 Å from them, so that a cycle of jumps through those, which isn't tried, may be lower. So DFT had no sound path to calculate. The search ran in the learned potential PET-OMat, in a supercell of 54 atoms that repeats every 9.9 Å, with the crystal's lattice held. The vacancy and its saddles were then relaxed again in a cell of 324 atoms (16.2 Å), whose energies are given. The vacancy is lowest at As1. It is 0.73 eV higher at As2. Energies are counted from the vacancy's lowest form. The vacancy's lowest hops are one from As2 to As2, of 3.72 Å along c, with its saddle at 1.79 eV; one from As1 to As2, of 4.18 Å, at 2.38 eV; one from As2 to As2, of 3.74 Å along ⟨1 −1 0⟩, at 2.84 eV; one from As1 to As1, of 3.72 Å along c, at 3.33 eV in the smaller cell. A saddle that is given only for the smaller cell couldn't be followed into the larger. Of 5 candidate hops, 4 were followed to a saddle. As the potential relaxes them, without DFT, the hops that it followed to a saddle cross the crystal along c at 1.79 eV, which fails a check and may be far off. That figure doesn't count as a value. Every barrier, place, length and energy here, but the perfect crystal's, comes from structures that the learned potential relaxed and DFT didn't. Within one search, any second potential only recalculates the energies, with no atom moved, and its figures aren't given here."]}, "run_times": {"this_calculation": ["The learned potential PET-OMat, relaxations and nudged elastic bands for a vacancy's hops, then single points of the smaller cell in MACE-MPA-0 (53 atoms, at least 4 paths, minima and saddles relaxed again with 323 atoms): 6.3 min on 16 vCPUs (AMD EPYC)."]}}